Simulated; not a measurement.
{"formula": "C2H6N2O", "space_group": "P2_1/c", "property": "effective masses", "method": {"name": "r²SCAN+rVV10 without spin–orbit coupling or phonons, as the bare bands' conductivity masses, averaged over each edge's carriers at 300 K", "program": "The DFT code and BoltzTraP2 26.3.1"}, "notes": ["A carrier's mass is the harmonic mean over directions.", "The distance to the next band is the least at one k-point, among the states within 0.1 eV of the edge.", "Coordinates of k are in the reciprocal axes of the conventional cell.", "The remaining notes are on the crystal's structure and ground state.", "In a crystal of molecules, the gap in r²SCAN+rVV10 was typically 35 to 45% narrower than by G₀W₀ in our tests."], "caution": "Some of these results are doubtful; see the notes after them.", "structure": {"cell": {"a": 4.641, "b": 7.09, "c": 10.23, "beta": 88.78}, "sites": [["C", "4e", 0.1633, -0.0204, 0.1485], ["C", "4e", 0.1998, 0.6679, 0.0447], ["H", "4e", -0.0298, 0.665, 0.068], ["H", "4e", 0.2272, 0.8324, 0.4382], ["H", "4e", 0.2113, 0.2603, 0.7319], ["H", "4e", 0.2972, 0.5407, 0.0847], ["H", "4e", 0.4694, 0.6264, 0.3133], ["H", "4e", 0.5381, 0.6428, 0.59], ["O", "4e", 0.1051, 0.4708, 0.3381], ["N", "4e", 0.3235, 0.6661, 0.6021], ["N", "4e", 0.3134, 0.1364, 0.1803]], "relaxed_in": "r²SCAN+rVV10", "starting_structure": "a measured one from the Crystallography Open Database"}, "values": {"electron_mass_mₑ": 0.95, "electron_masses_by_direction_mₑ": {"at 15° from the normal to the bc plane": 0.73, "at 15° from c": 0.79, "along b": 1.9}, "electron_density_of_states_mass_mₑ": 1.0, "effective_density_of_conduction_states_at_300_K_per_cm3": 2.5e+19, "conduction_bottom_at": "Γ", "distance_to_the_next_conduction_band_eV": 0.19, "hole_mass_mₑ": 4.4, "hole_masses_by_direction_mₑ": {"along b": 1.9, "at 2° from [101]": 11, "at 22° from the normal to the bc plane": 15}, "hole_density_of_states_mass_mₑ": 5.3, "effective_density_of_valence_states_at_300_K_per_cm3": 3e+20, "valence_top_at": "zone-boundary point k = (0.5, 0, 0)", "distance_to_the_next_valence_band_eV": 0.0}, "ground_state": {"method": "r²SCAN+rVV10", "program": "dft", "energy_above_hull_meV_per_atom": 64, "magnetic_order": "none"}, "notes_on_the_results": {"notes": ["The remaining notes are on the crystal's structure and ground state.", "The crystal's relaxation moved far from the starting structure.", "Its volume ends 14% smaller and its cell's c ends 21% shorter than in the measured structure from which it began. The calculation leaves out thermal and zero-point expansion."], "on_the_method": {"known_error": "We have no test on crystals of molecules or on bands as narrow as its holes', whose masses depend strongly on the functional, and whose real carriers often hop as small polarons."}}, "run_times": {"this_property": ["r²SCAN+rVV10 single point with band energies, 5 runs (44 atoms, 30 k-points): from 11 s (bands at 52 k-points) to 22 s (bands at 320 k-points) on 16 vCPUs, summing to 95 s.", "BoltzTraP2, band interpolation and Boltzmann transport (44 atoms, 8 bands, 543 irreducible k-points): 6 s on 4 vCPUs (AMD EPYC).", "Together these used 26 vCPU-minutes."]}}